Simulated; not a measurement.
{"series": "the step X–H + HF → X–F + H₂ (X is the site's own atom), at the dangling bonds in a stack of HfO₂/SiO₂ on Si₀.₇₅Ge₀.₂₅(001)", "what_changes": "the site", "about": "These values are gathered from the members' own records, and the series may have further members that aren't given here. A pair of members is compared in the methods that have both. The methods disagree on it if two put it in opposite orders, each by more than any stated margin, and it's otherwise too close to tell if one is within that margin. Signs are counted likewise. A percentage is null where the mean size is within the margin. Agreement between methods doesn't show that they're right.", "quantities": [{"quantity": "the barrier from the start, in eV", "methods_and_checks": ["Plane-wave PAW DFT, with waves that fade out about a cutoff of 510 eV and end at 561, the one k-point (¼, ¼, ¼) and 0.01 eV of Gaussian smearing. A learned potential proposed each route, and r²SCAN and HSE06 each relaxed its ends and its elastic band, unless a member's note says otherwise. The other hybrids are single points on HSE06's path, and the other functionals on r²SCAN's. Each member has its own lowest route, so the partner atoms can differ, as well as what the series changes. A route has a start and an end. Each is this route's own local minimum, with the reactants or the products side by side, and their lowest form can lie well under it. A site alone was relaxed once from the clean stack's structure, with no search for lower forms. Against 10 measured activation energies of H₂'s reaction with dangling bonds and of the H's loss, with zero-point terms, HSE06 was 0.35 eV off on average (16% of their size). That missed our marks, but beat predicting no change between like cases. The others' mean misses were: HISS 0.36 eV (17%), r²SCAN 0.39 eV (18%). At the Si and Ge of a channel, its barriers counted from H₂ in the gas were on average 0.33 eV too low (21%), and its energies to free an H atom 0.48 eV too high (18%). Some of the measured barriers count from H₂ dissolved in the oxide, which could move that first error by 0.1 eV (6%) either way. Those are all in Si, SiGe, SiC or SiO₂, and no other material's, passivant's or step's energy was checked."], "members": [{"member": "a dangling bond on Si, backed by one Ge, one O and one Si, at H102, 0.6 Å into the Si₀.₇₅Ge₀.₂₅ from interface 1, the upper (001) face of Si₀.₇₅Ge₀.₂₅ under SiO₂", "note": "In HSE06 the path passes a well of at least 0.46 eV, so it is more than one step, and only one of its tops was climbed.", "HSE06": 0.78, "HISS": 0.85, "r²SCAN": 0.75, "r²SCAN+rVV10": 0.76, "RPBE": 0.56}, {"member": "a dangling bond on Si, backed by two Ge and one O, at H114, 0.4 Å into the Si₀.₇₅Ge₀.₂₅ from interface 4, the lower (001) face of Si₀.₇₅Ge₀.₂₅ under SiO₂", "note": "In HSE06 the molecule starts bonded to Hf266, 0.61 eV under the separated parts, so the barrier from the start includes freeing it from there. In HSE06 the program warned that an end may lie above its minimum, which would make the barrier from it too low. In r²SCAN another route's end, with the products placed otherwise, lies 0.19 eV under this one's, so the barrier from there is that much higher. The two paths differ in whether Hf266–H290 changes, so some of the functionals' spread may come from that.", "HSE06": 1.9, "HISS": 2.04, "r²SCAN": 1.93, "r²SCAN+rVV10": 1.95, "RPBE": 1.68}, {"member": "a dangling bond on Si, backed by two Ge and one Si, at H116, 0.6 Å into the Si₀.₇₅Ge₀.₂₅ from interface 4, the lower (001) face of Si₀.₇₅Ge₀.₂₅ under SiO₂", "note": "In r²SCAN another route's end, with the products placed otherwise, lies 0.05 eV under this one's, so the barrier from there is that much higher.", "HSE06": 1.73, "HISS": 1.86, "r²SCAN": 1.64, "r²SCAN+rVV10": 1.64, "RPBE": 1.47}, {"member": "a dangling bond on Si, backed by two Si and one Ge, at H104, 0.4 Å into the Si₀.₇₅Ge₀.₂₅ from interface 1, the upper (001) face of Si₀.₇₅Ge₀.₂₅ under SiO₂", "note": "In HSE06 the molecule starts bonded to Hf140, 0.84 eV under the separated parts, so the barrier from the start includes freeing it from there.", "HSE06": 2.33, "HISS": 2.48, "r²SCAN": 2.22, "r²SCAN+rVV10": 2.22, "RPBE": 2.18}], "agreement": {"margin": 0.05, "all methods": {"on_each_member's_sign": {"agree": 4, "disagree": 0}, "on_each_pair's_order": {"agree": 6, "disagree": 0}}, "HISS against HSE06": {"on_each_member's_sign": {"agree": 4, "disagree": 0}, "on_each_pair's_order": {"agree": 6, "disagree": 0}, "mean_difference": 0.123, "mean_absolute_difference_as_percent_of_the_mean_size": 7.3, "mean_absolute_difference_in_changes_between_members_as_percent_of_their_mean_size": 5.2}, "r²SCAN against HSE06": {"on_each_member's_sign": {"agree": 4, "disagree": 0}, "on_each_pair's_order": {"agree": 6, "disagree": 0}, "mean_difference": -0.05, "mean_absolute_difference_as_percent_of_the_mean_size": 3.9, "mean_absolute_difference_in_changes_between_members_as_percent_of_their_mean_size": 10.0}, "r²SCAN+rVV10 against HSE06": {"on_each_member's_sign": {"agree": 4, "disagree": 0}, "on_each_pair's_order": {"agree": 6, "disagree": 0}, "mean_difference": -0.0425, "mean_absolute_difference_as_percent_of_the_mean_size": 4.0, "mean_absolute_difference_in_changes_between_members_as_percent_of_their_mean_size": 11.4}, "RPBE against HSE06": {"on_each_member's_sign": {"agree": 4, "disagree": 0}, "on_each_pair's_order": {"agree": 6, "disagree": 0}, "mean_difference": -0.212, "mean_absolute_difference_as_percent_of_the_mean_size": 12.6, "mean_absolute_difference_in_changes_between_members_as_percent_of_their_mean_size": 6.8}}}, {"quantity": "the reverse barrier, in eV", "methods_and_checks": ["Plane-wave PAW DFT, with waves that fade out about a cutoff of 510 eV and end at 561, the one k-point (¼, ¼, ¼) and 0.01 eV of Gaussian smearing. A learned potential proposed each route, and r²SCAN and HSE06 each relaxed its ends and its elastic band, unless a member's note says otherwise. The other hybrids are single points on HSE06's path, and the other functionals on r²SCAN's. Each member has its own lowest route, so the partner atoms can differ, as well as what the series changes. A route has a start and an end. Each is this route's own local minimum, with the reactants or the products side by side, and their lowest form can lie well under it. A site alone was relaxed once from the clean stack's structure, with no search for lower forms. Against 10 measured activation energies of H₂'s reaction with dangling bonds and of the H's loss, with zero-point terms, HSE06 was 0.35 eV off on average (16% of their size). That missed our marks, but beat predicting no change between like cases. The others' mean misses were: HISS 0.36 eV (17%), r²SCAN 0.39 eV (18%). At the Si and Ge of a channel, its barriers counted from H₂ in the gas were on average 0.33 eV too low (21%), and its energies to free an H atom 0.48 eV too high (18%). Some of the measured barriers count from H₂ dissolved in the oxide, which could move that first error by 0.1 eV (6%) either way. Those are all in Si, SiGe, SiC or SiO₂, and no other material's, passivant's or step's energy was checked."], "members": [{"member": "a dangling bond on Si, backed by one Ge, one O and one Si, at H102, 0.6 Å into the Si₀.₇₅Ge₀.₂₅ from interface 1, the upper (001) face of Si₀.₇₅Ge₀.₂₅ under SiO₂", "note": "In HSE06 the path passes a well of at least 0.46 eV, so it is more than one step, and only one of its tops was climbed.", "HSE06": 2.32, "HISS": 2.44, "r²SCAN": 2.36, "r²SCAN+rVV10": 2.36, "RPBE": 2.29}, {"member": "a dangling bond on Si, backed by two Ge and one O, at H114, 0.4 Å into the Si₀.₇₅Ge₀.₂₅ from interface 4, the lower (001) face of Si₀.₇₅Ge₀.₂₅ under SiO₂", "note": "In HSE06 the molecule starts bonded to Hf266, 0.61 eV under the separated parts, so the barrier from the start includes freeing it from there. In HSE06 the program warned that an end may lie above its minimum, which would make the barrier from it too low. In r²SCAN another route's end, with the products placed otherwise, lies 0.19 eV under this one's, so the barrier from there is that much higher. The two paths differ in whether Hf266–H290 changes, so some of the functionals' spread may come from that.", "HSE06": 2.59, "HISS": 2.76, "r²SCAN": 2.46, "r²SCAN+rVV10": 2.46, "RPBE": 2.25}, {"member": "a dangling bond on Si, backed by two Ge and one Si, at H116, 0.6 Å into the Si₀.₇₅Ge₀.₂₅ from interface 4, the lower (001) face of Si₀.₇₅Ge₀.₂₅ under SiO₂", "note": "In r²SCAN another route's end, with the products placed otherwise, lies 0.05 eV under this one's, so the barrier from there is that much higher.", "HSE06": 1.87, "HISS": 2.06, "r²SCAN": 1.88, "r²SCAN+rVV10": 1.88, "RPBE": 1.64}, {"member": "a dangling bond on Si, backed by two Si and one Ge, at H104, 0.4 Å into the Si₀.₇₅Ge₀.₂₅ from interface 1, the upper (001) face of Si₀.₇₅Ge₀.₂₅ under SiO₂", "note": "In HSE06 the molecule starts bonded to Hf140, 0.84 eV under the separated parts, so the barrier from the start includes freeing it from there.", "HSE06": 2.51, "HISS": 2.68, "r²SCAN": 2.48, "r²SCAN+rVV10": 2.46, "RPBE": 2.42}], "agreement": {"margin": 0.05, "all methods": {"on_each_member's_sign": {"agree": 4, "disagree": 0}, "on_each_pair's_order": {"agree": 4, "disagree": 1, "too_close_to_tell": 1}}, "HISS against HSE06": {"on_each_member's_sign": {"agree": 4, "disagree": 0}, "on_each_pair's_order": {"agree": 6, "disagree": 0}, "mean_difference": 0.163, "mean_absolute_difference_as_percent_of_the_mean_size": 7.0, "mean_absolute_difference_in_changes_between_members_as_percent_of_their_mean_size": 8.9}, "r²SCAN against HSE06": {"on_each_member's_sign": {"agree": 4, "disagree": 0}, "on_each_pair's_order": {"agree": 5, "disagree": 0, "too_close_to_tell": 1}, "mean_difference": -0.0275, "mean_absolute_difference_as_percent_of_the_mean_size": 2.3, "mean_absolute_difference_in_changes_between_members_as_percent_of_their_mean_size": 23.4}, "r²SCAN+rVV10 against HSE06": {"on_each_member's_sign": {"agree": 4, "disagree": 0}, "on_each_pair's_order": {"agree": 5, "disagree": 0, "too_close_to_tell": 1}, "mean_difference": -0.0325, "mean_absolute_difference_as_percent_of_the_mean_size": 2.5, "mean_absolute_difference_in_changes_between_members_as_percent_of_their_mean_size": 24.3}, "RPBE against HSE06": {"on_each_member's_sign": {"agree": 4, "disagree": 0}, "on_each_pair's_order": {"agree": 4, "disagree": 1, "too_close_to_tell": 1}, "mean_difference": -0.172, "mean_absolute_difference_as_percent_of_the_mean_size": 7.4, "mean_absolute_difference_in_changes_between_members_as_percent_of_their_mean_size": 45.5}}}, {"quantity": "the reaction energy, in eV", "methods_and_checks": ["Plane-wave PAW DFT, with waves that fade out about a cutoff of 510 eV and end at 561, the one k-point (¼, ¼, ¼) and 0.01 eV of Gaussian smearing. A learned potential proposed each route, and r²SCAN and HSE06 each relaxed its ends and its elastic band, unless a member's note says otherwise. The other hybrids are single points on HSE06's path, and the other functionals on r²SCAN's. Each member has its own lowest route, so the partner atoms can differ, as well as what the series changes. A route has a start and an end. Each is this route's own local minimum, with the reactants or the products side by side, and their lowest form can lie well under it. A site alone was relaxed once from the clean stack's structure, with no search for lower forms. Against 10 measured activation energies of H₂'s reaction with dangling bonds and of the H's loss, with zero-point terms, HSE06 was 0.35 eV off on average (16% of their size). That missed our marks, but beat predicting no change between like cases. The others' mean misses were: HISS 0.36 eV (17%), r²SCAN 0.39 eV (18%). At the Si and Ge of a channel, its barriers counted from H₂ in the gas were on average 0.33 eV too low (21%), and its energies to free an H atom 0.48 eV too high (18%). Some of the measured barriers count from H₂ dissolved in the oxide, which could move that first error by 0.1 eV (6%) either way. Those are all in Si, SiGe, SiC or SiO₂, and no other material's, passivant's or step's energy was checked."], "members": [{"member": "a dangling bond on Si, backed by one Ge, one O and one Si, at H102, 0.6 Å into the Si₀.₇₅Ge₀.₂₅ from interface 1, the upper (001) face of Si₀.₇₅Ge₀.₂₅ under SiO₂", "note": "In HSE06 the path passes a well of at least 0.46 eV, so it is more than one step, and only one of its tops was climbed.", "HSE06": -1.55, "HISS": -1.59, "r²SCAN": -1.62, "r²SCAN+rVV10": -1.61, "RPBE": -1.73}, {"member": "a dangling bond on Si, backed by two Ge and one O, at H114, 0.4 Å into the Si₀.₇₅Ge₀.₂₅ from interface 4, the lower (001) face of Si₀.₇₅Ge₀.₂₅ under SiO₂", "note": "In HSE06 the molecule starts bonded to Hf266, 0.61 eV under the separated parts, so the barrier from the start includes freeing it from there. In HSE06 the program warned that an end may lie above its minimum, which would make the barrier from it too low. In r²SCAN another route's end, with the products placed otherwise, lies 0.19 eV under this one's, so the barrier from there is that much higher. The two paths differ in whether Hf266–H290 changes, so some of the functionals' spread may come from that.", "HSE06": -0.69, "HISS": -0.72, "r²SCAN": -0.53, "r²SCAN+rVV10": -0.51, "RPBE": -0.57}, {"member": "a dangling bond on Si, backed by two Ge and one Si, at H116, 0.6 Å into the Si₀.₇₅Ge₀.₂₅ from interface 4, the lower (001) face of Si₀.₇₅Ge₀.₂₅ under SiO₂", "note": "In r²SCAN another route's end, with the products placed otherwise, lies 0.05 eV under this one's, so the barrier from there is that much higher.", "HSE06": -0.14, "HISS": -0.19, "r²SCAN": -0.24, "r²SCAN+rVV10": -0.23, "RPBE": -0.17}, {"member": "a dangling bond on Si, backed by two Si and one Ge, at H104, 0.4 Å into the Si₀.₇₅Ge₀.₂₅ from interface 1, the upper (001) face of Si₀.₇₅Ge₀.₂₅ under SiO₂", "note": "In HSE06 the molecule starts bonded to Hf140, 0.84 eV under the separated parts, so the barrier from the start includes freeing it from there.", "HSE06": -0.19, "HISS": -0.2, "r²SCAN": -0.26, "r²SCAN+rVV10": -0.25, "RPBE": -0.23}], "agreement": {"margin": 0.05, "all methods": {"on_each_member's_sign": {"agree": 4, "disagree": 0}, "on_each_pair's_order": {"agree": 5, "disagree": 0, "too_close_to_tell": 1}}, "HISS against HSE06": {"on_each_member's_sign": {"agree": 4, "disagree": 0}, "on_each_pair's_order": {"agree": 5, "disagree": 0, "too_close_to_tell": 1}, "mean_difference": -0.0325, "mean_absolute_difference_as_percent_of_the_mean_size": 5.1, "mean_absolute_difference_in_changes_between_members_as_percent_of_their_mean_size": 2.7}, "r²SCAN against HSE06": {"on_each_member's_sign": {"agree": 4, "disagree": 0}, "on_each_pair's_order": {"agree": 5, "disagree": 0, "too_close_to_tell": 1}, "mean_difference": -0.02, "mean_absolute_difference_as_percent_of_the_mean_size": 15.6, "mean_absolute_difference_in_changes_between_members_as_percent_of_their_mean_size": 16.5}, "r²SCAN+rVV10 against HSE06": {"on_each_member's_sign": {"agree": 4, "disagree": 0}, "on_each_pair's_order": {"agree": 5, "disagree": 0, "too_close_to_tell": 1}, "mean_difference": -0.0075, "mean_absolute_difference_as_percent_of_the_mean_size": 15.2, "mean_absolute_difference_in_changes_between_members_as_percent_of_their_mean_size": 17.1}, "RPBE against HSE06": {"on_each_member's_sign": {"agree": 4, "disagree": 0}, "on_each_pair's_order": {"agree": 5, "disagree": 0, "too_close_to_tell": 1}, "mean_difference": -0.0325, "mean_absolute_difference_as_percent_of_the_mean_size": 14.4, "mean_absolute_difference_in_changes_between_members_as_percent_of_their_mean_size": 19.2}}}, {"quantity": "the top's height over the separated reactants, with the site neutral, any molecule in the gas and any carrier at the band edge of Si₀.₇₅Ge₀.₂₅, in eV", "methods_and_checks": ["Plane-wave PAW DFT, with waves that fade out about a cutoff of 510 eV and end at 561, the one k-point (¼, ¼, ¼) and 0.01 eV of Gaussian smearing. A learned potential proposed each route, and r²SCAN and HSE06 each relaxed its ends and its elastic band, unless a member's note says otherwise. The other hybrids are single points on HSE06's path, and the other functionals on r²SCAN's. Each member has its own lowest route, so the partner atoms can differ, as well as what the series changes. A route has a start and an end. Each is this route's own local minimum, with the reactants or the products side by side, and their lowest form can lie well under it. A site alone was relaxed once from the clean stack's structure, with no search for lower forms. Against 10 measured activation energies of H₂'s reaction with dangling bonds and of the H's loss, with zero-point terms, HSE06 was 0.35 eV off on average (16% of their size). That missed our marks, but beat predicting no change between like cases. The others' mean misses were: HISS 0.36 eV (17%), r²SCAN 0.39 eV (18%). At the Si and Ge of a channel, its barriers counted from H₂ in the gas were on average 0.33 eV too low (21%), and its energies to free an H atom 0.48 eV too high (18%). Some of the measured barriers count from H₂ dissolved in the oxide, which could move that first error by 0.1 eV (6%) either way. Those are all in Si, SiGe, SiC or SiO₂, and no other material's, passivant's or step's energy was checked."], "members": [{"member": "a dangling bond on Si, backed by one Ge, one O and one Si, at H102, 0.6 Å into the Si₀.₇₅Ge₀.₂₅ from interface 1, the upper (001) face of Si₀.₇₅Ge₀.₂₅ under SiO₂", "note": "In HSE06 the path passes a well of at least 0.46 eV, so it is more than one step, and only one of its tops was climbed.", "HSE06": 1.44, "HISS": 1.49, "r²SCAN": 1.2, "r²SCAN+rVV10": 1.05, "RPBE": 1.66}, {"member": "a dangling bond on Si, backed by two Ge and one O, at H114, 0.4 Å into the Si₀.₇₅Ge₀.₂₅ from interface 4, the lower (001) face of Si₀.₇₅Ge₀.₂₅ under SiO₂", "note": "In HSE06 the molecule starts bonded to Hf266, 0.61 eV under the separated parts, so the barrier from the start includes freeing it from there. In HSE06 the program warned that an end may lie above its minimum, which would make the barrier from it too low. In r²SCAN another route's end, with the products placed otherwise, lies 0.19 eV under this one's, so the barrier from there is that much higher. The two paths differ in whether Hf266–H290 changes, so some of the functionals' spread may come from that.", "HSE06": 1.3, "HISS": 1.38, "r²SCAN": 1.1, "r²SCAN+rVV10": 0.95, "RPBE": 1.39}, {"member": "a dangling bond on Si, backed by two Ge and one Si, at H116, 0.6 Å into the Si₀.₇₅Ge₀.₂₅ from interface 4, the lower (001) face of Si₀.₇₅Ge₀.₂₅ under SiO₂", "note": "In r²SCAN another route's end, with the products placed otherwise, lies 0.05 eV under this one's, so the barrier from there is that much higher.", "HSE06": 1.76, "HISS": 1.84, "r²SCAN": 1.47, "r²SCAN+rVV10": 1.31, "RPBE": 1.94}, {"member": "a dangling bond on Si, backed by two Si and one Ge, at H104, 0.4 Å into the Si₀.₇₅Ge₀.₂₅ from interface 1, the upper (001) face of Si₀.₇₅Ge₀.₂₅ under SiO₂", "note": "In HSE06 the molecule starts bonded to Hf140, 0.84 eV under the separated parts, so the barrier from the start includes freeing it from there.", "HSE06": 1.49, "HISS": 1.58, "r²SCAN": 1.22, "r²SCAN+rVV10": 1.07, "RPBE": 1.58}], "agreement": {"margin": 0.05, "all methods": {"on_each_member's_sign": {"agree": 4, "disagree": 0}, "on_each_pair's_order": {"agree": 5, "disagree": 1}}, "HISS against HSE06": {"on_each_member's_sign": {"agree": 4, "disagree": 0}, "on_each_pair's_order": {"agree": 5, "disagree": 0, "too_close_to_tell": 1}, "mean_difference": 0.075, "mean_absolute_difference_as_percent_of_the_mean_size": 5.0, "mean_absolute_difference_in_changes_between_members_as_percent_of_their_mean_size": 8.4}, "r²SCAN against HSE06": {"on_each_member's_sign": {"agree": 4, "disagree": 0}, "on_each_pair's_order": {"agree": 5, "disagree": 0, "too_close_to_tell": 1}, "mean_difference": -0.25, "mean_absolute_difference_as_percent_of_the_mean_size": 16.7, "mean_absolute_difference_in_changes_between_members_as_percent_of_their_mean_size": 21.0}, "r²SCAN+rVV10 against HSE06": {"on_each_member's_sign": {"agree": 4, "disagree": 0}, "on_each_pair's_order": {"agree": 5, "disagree": 0, "too_close_to_tell": 1}, "mean_difference": -0.402, "mean_absolute_difference_as_percent_of_the_mean_size": 26.9, "mean_absolute_difference_in_changes_between_members_as_percent_of_their_mean_size": 23.1}, "RPBE against HSE06": {"on_each_member's_sign": {"agree": 4, "disagree": 0}, "on_each_pair's_order": {"agree": 5, "disagree": 0, "too_close_to_tell": 1}, "mean_difference": 0.145, "mean_absolute_difference_as_percent_of_the_mean_size": 9.7, "mean_absolute_difference_in_changes_between_members_as_percent_of_their_mean_size": 33.6}}}, {"quantity": "the reaction energy between the separated reactants and products, in eV", "methods_and_checks": ["Plane-wave PAW DFT, with waves that fade out about a cutoff of 510 eV and end at 561, the one k-point (¼, ¼, ¼) and 0.01 eV of Gaussian smearing. A learned potential proposed each route, and r²SCAN and HSE06 each relaxed its ends and its elastic band, unless a member's note says otherwise. The other hybrids are single points on HSE06's path, and the other functionals on r²SCAN's. Each member has its own lowest route, so the partner atoms can differ, as well as what the series changes. A route has a start and an end. Each is this route's own local minimum, with the reactants or the products side by side, and their lowest form can lie well under it. A site alone was relaxed once from the clean stack's structure, with no search for lower forms. Against 10 measured activation energies of H₂'s reaction with dangling bonds and of the H's loss, with zero-point terms, HSE06 was 0.35 eV off on average (16% of their size). That missed our marks, but beat predicting no change between like cases. The others' mean misses were: HISS 0.36 eV (17%), r²SCAN 0.39 eV (18%). At the Si and Ge of a channel, its barriers counted from H₂ in the gas were on average 0.33 eV too low (21%), and its energies to free an H atom 0.48 eV too high (18%). Some of the measured barriers count from H₂ dissolved in the oxide, which could move that first error by 0.1 eV (6%) either way. Those are all in Si, SiGe, SiC or SiO₂, and no other material's, passivant's or step's energy was checked."], "members": [{"member": "a dangling bond on Si, backed by one Ge, one O and one Si, at H102, 0.6 Å into the Si₀.₇₅Ge₀.₂₅ from interface 1, the upper (001) face of Si₀.₇₅Ge₀.₂₅ under SiO₂", "note": "In HSE06 the path passes a well of at least 0.46 eV, so it is more than one step, and only one of its tops was climbed.", "HSE06": -1.03, "HISS": -1.07, "r²SCAN": -1.25, "r²SCAN+rVV10": -1.31, "RPBE": -0.97}, {"member": "a dangling bond on Si, backed by two Ge and one O, at H114, 0.4 Å into the Si₀.₇₅Ge₀.₂₅ from interface 4, the lower (001) face of Si₀.₇₅Ge₀.₂₅ under SiO₂", "note": "In HSE06 the molecule starts bonded to Hf266, 0.61 eV under the separated parts, so the barrier from the start includes freeing it from there. In HSE06 the program warned that an end may lie above its minimum, which would make the barrier from it too low. In r²SCAN another route's end, with the products placed otherwise, lies 0.19 eV under this one's, so the barrier from there is that much higher. The two paths differ in whether Hf266–H290 changes, so some of the functionals' spread may come from that.", "HSE06": -1.17, "HISS": -1.22, "r²SCAN": -1.37, "r²SCAN+rVV10": -1.41, "RPBE": -1.13}, {"member": "a dangling bond on Si, backed by two Ge and one Si, at H116, 0.6 Å into the Si₀.₇₅Ge₀.₂₅ from interface 4, the lower (001) face of Si₀.₇₅Ge₀.₂₅ under SiO₂", "note": "In r²SCAN another route's end, with the products placed otherwise, lies 0.05 eV under this one's, so the barrier from there is that much higher.", "HSE06": -0.62, "HISS": -0.67, "r²SCAN": -0.84, "r²SCAN+rVV10": -0.9, "RPBE": -0.53}, {"member": "a dangling bond on Si, backed by two Si and one Ge, at H104, 0.4 Å into the Si₀.₇₅Ge₀.₂₅ from interface 1, the upper (001) face of Si₀.₇₅Ge₀.₂₅ under SiO₂", "note": "In HSE06 the molecule starts bonded to Hf140, 0.84 eV under the separated parts, so the barrier from the start includes freeing it from there.", "HSE06": -0.81, "HISS": -0.85, "r²SCAN": -0.99, "r²SCAN+rVV10": -1.03, "RPBE": -0.82}], "agreement": {"margin": 0.05, "all methods": {"on_each_member's_sign": {"agree": 4, "disagree": 0}, "on_each_pair's_order": {"agree": 6, "disagree": 0}}, "HISS against HSE06": {"on_each_member's_sign": {"agree": 4, "disagree": 0}, "on_each_pair's_order": {"agree": 6, "disagree": 0}, "mean_difference": -0.045, "mean_absolute_difference_as_percent_of_the_mean_size": 5.0, "mean_absolute_difference_in_changes_between_members_as_percent_of_their_mean_size": 2.1}, "r²SCAN against HSE06": {"on_each_member's_sign": {"agree": 4, "disagree": 0}, "on_each_pair's_order": {"agree": 6, "disagree": 0}, "mean_difference": -0.205, "mean_absolute_difference_as_percent_of_the_mean_size": 22.6, "mean_absolute_difference_in_changes_between_members_as_percent_of_their_mean_size": 7.5}, "r²SCAN+rVV10 against HSE06": {"on_each_member's_sign": {"agree": 4, "disagree": 0}, "on_each_pair's_order": {"agree": 6, "disagree": 0}, "mean_difference": -0.255, "mean_absolute_difference_as_percent_of_the_mean_size": 28.1, "mean_absolute_difference_in_changes_between_members_as_percent_of_their_mean_size": 11.8}, "RPBE against HSE06": {"on_each_member's_sign": {"agree": 4, "disagree": 0}, "on_each_pair's_order": {"agree": 6, "disagree": 0}, "mean_difference": 0.045, "mean_absolute_difference_as_percent_of_the_mean_size": 5.5, "mean_absolute_difference_in_changes_between_members_as_percent_of_their_mean_size": 17.1}}}]}